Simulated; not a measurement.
{"formula": "FeSnF6", "space_group": "C2/m", "property": "band gap and magnetic moments under pressure", "method": {"name": "r²SCAN+U (U = 2.5 eV on Fe), from cells of slightly less and more volume with the shape and atoms relaxed, at 0 K", "program": "dft", "known_error": "In our tests of r²SCAN on nine mostly stiff crystals without moments, the gap's dE/d ln V was on average 1.0 eV from the measured one and its dE/dP 7 meV per GPa, though a soft crystal's error per GPa can be many times that, and those tests say nothing of a magnet's slopes."}, "notes": ["The slopes leave out spin–orbit coupling, which can change them.", "The remaining notes are on the crystal's structure and ground state.", "In our tests on five chlorides and bromides, the gap in r²SCAN with a U was up to 1.5 eV too narrow. We have tested no fluoride, whose gap may be several eV too narrow.", "r²SCAN+U can choose the wrong magnetic order, or give one to a crystal that really has none.", "With a U, an order of the d orbitals can distort a crystal far more than it really does."], "caution": "Some of these results are doubtful; see the notes after them.", "values": {"gap_slope_with_pressure_meV_per_GPa": -11.1, "gap_slope_with_log_volume_eV": 0.43, "least_direct_gap_slope_with_log_volume_eV": 0.58, "log_moment_slope_with_log_volume": -0.01, "hydrostatic_bulk_modulus_GPa": 38.9}, "structure": {"cell": {"a": 7.811, "b": 8.104, "c": 5.554, "beta": 134.5}, "sites": [["Fe", "2a", 0, 0, 0], ["Sn", "2b", 0, 0.5, 0], ["F", "4g", 0, 0.2579, 0], ["F", "4i", 0.1977, 0, 0.8913], ["F", "4i", 0.3131, 0, 0.5163]], "relaxed_in": "r²SCAN+U (U = 2.5 eV on Fe)", "starting_structure": "a calculated one from the Open Quantum Materials Database"}, "ground_state": {"method": "r²SCAN+U", "program": "dft", "energy_above_hull_meV_per_atom": 14, "band_gap_eV": 1.85, "band_gap_with_spin_orbit_eV": 1.85, "magnetic_order": "antiferromagnetic"}, "notes_on_the_results": {"notes": ["With 2% less and more volume (steps of 0.02 in ln V), and the shape and atoms relaxed, in the same magnetic order, the pressure changes by +0.86 and −0.70 GPa, which is a bulk modulus of 38.9 GPa. Each 1% of volume changes a by 0.41%, b by 0.16% and c by 0.39%, and the angles too.", "The r²SCAN+U gap changes by −9 meV when squeezed and by +8 meV when stretched, so dE/d ln V is 0.43 eV and dE/dP is −11.1 meV per GPa.", "The least direct gap changes by −12 meV when squeezed and by +11 meV when stretched, so its dE/d ln V is 0.58 eV and its dE/dP is −14.9 meV per GPa.", "The integral of the spin density's size, which is 0.50 μB per atom, changes by +0.02% when squeezed and by −0.02% when stretched, so d ln m/d ln V is −0.01.", "A small strain leads to a lower energy, so the structure may be unstable, and these results are for it with its symmetry kept.", "A slope of under 1 eV in the volume is within the method's error, so even its sign is unsure.", "The remaining notes are on the crystal's structure and ground state.", "The crystal's relaxation began in space group Fm-3m with 8 atoms in the primitive cell, and didn't keep that symmetry.", "The crystal lies 14 meV per atom above another structure of this formula, one from the Materials Project in space group P-1."]}, "run_times": {"this_property": ["r²SCAN+U relaxation in a fixed cell, 9 runs (16 atoms, 150 k-points, spin-polarised): from 14 s (1 step) to 82 s (4 steps) on 16 vCPUs, summing to 6.0 min.", "r²SCAN+U single point with band energies, 3 runs (16 atoms, 150 k-points, bands at 54 k-points, spin-polarised): 17 to 23 s each on 16 vCPUs (AMD EPYC), summing to 61 s.", "Together these used 1.9 vCPU-hours."]}}